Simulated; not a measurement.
{"formula": "BaLu2O4", "space_group": "Pnma", "property": "point defect", "of": {"defect": "Cl on O's site", "site": ["O", "4c", 0.2908, 0.25, 0.8461]}, "method": {"name": "HSE06 supercell at one k-point, with the atoms relaxed from where r²SCAN left them after a search in PBEsol, and corrected for its size, with r²SCAN's changes of energy in a larger supercell of 168 atoms", "program": "VASP 6.6.1, with our DFT code for the band gap and the permittivities, and pydefect 0.10.1 for the correction", "known_error": "Twenty donors' levels were 0.13 eV from measured ones on average, but the eight deeper than 0.1 eV were 0.3 off and the worst 1.2; those tests had no larger supercell and no relaxation in the hybrid."}, "notes": ["Only the nearest neighbours are listed, so longer bonds may be left out. An element's sites are numbered in the order in which the structure lists them.", "The remaining notes are on the crystal's structure and ground state.", "The gap in r²SCAN is typically 20 to 30% too narrow, by our tests."], "caution": "Some of these results are doubtful; see the notes after them.", "values": {"host_band_gap_eV": 4.72, "stable_charges": [1, 0], "transition_levels": [{"charges": "+1/0", "above_valence_band_eV": 4.69, "below_conduction_band_eV": 0.03, "kind": "shallow donor"}]}, "structure": {"cell": {"a": 10.299, "b": 3.379, "c": 11.93}, "sites": [["Ba", "4c", 0.2463, 0.25, 0.1499], ["Lu", "4c", 0.0724, 0.25, 0.3897], ["Lu", "4c", 0.0782, 0.25, 0.8921], ["O", "4c", 0.07, 0.25, 0.5738], ["O", "4c", 0.2908, 0.25, 0.8461], ["O", "4c", 0.3866, 0.25, 0.5179], ["O", "4c", 0.4804, 0.25, 0.2825]], "relaxed_in": "r²SCAN", "starting_structure": "a calculated one from the Materials Project"}, "ground_state": {"method": "r²SCAN", "program": "our DFT code", "energy_above_hull_meV_per_atom": 0, "magnetic_order": "none"}, "notes_on_the_results": {"notes": ["Charges from +1 to −1 were calculated, in a supercell of 84 atoms whose images lie 10.1 Å apart. There, at one mean-value k-point, away from Γ, VASP relaxed 36 defect structures with PBEsol, and then, with r²SCAN, the best at each charge that the defect held. A relaxation stops, often at its first step in the second functional, once it is predicted to gain under 4 meV more in the first or 8 meV in the second, and that gain is counted. One that runs out of steps may have up to 50 meV left. The size correction (after Kumagai and Oba) uses a static permittivity of 16.3 to 18.8 by axis. Each of three sites of O had its own search through the charges. The numbers here are for the site O2, on which the defect costs least in r²SCAN, to within 0.05 eV, at a charge of +1. Of the four sites that O has, only three were calculated.", "VASP then relaxed the perfect cell and two of the defect's structures in HSE06, on the same lattice. The perfect cell's atoms moved by up to 0.01 Å, which gained 0.02 eV, and the defect's structures were given the same moves beforehand. The valence-band top is the perfect cell's highest level, moved by r²SCAN's step from its k-point to the true top. The gap of 4.72 eV is HSE06's by our DFT code on r²SCAN's structure, plus the 0.03 eV by which relaxing widened it at the cell's k-point.", "With r²SCAN, VASP also relaxed the states that are stable or nearly so in a larger supercell, of 168 atoms whose images lie 14.5 Å apart, and corrected them likewise. That changed their energies by −0.16 eV at +1. HSE06 wasn't run in that cell, and its energies at those charges are given the same changes.", "As the Fermi level rises through the gap, the defect's charge goes from +1 to 0. (+1/0) is shallow: no deeper state of its electron was found, and a hydrogen-like model with a calculated band mass of 0.57 free-electron masses binds it by roughly 0.026 eV. No negative state was found to be stable in the gap.", "Counting from the valence-band top, the study from r²SCAN's energies, in HSE06's gap of 4.69 eV on r²SCAN's structure, has (+1/0) shallow, about 0.026 eV from the conduction-band bottom by a hydrogen-like model.", "At a charge of +1, it has 3 Lu at 2.55 to 2.58 Å and 2 Ba at 3.02 Å, where O had 3 Lu at 2.26 Å and 2 Ba at 2.90 Å.", "In HSE06 some of the charge is in a band at a charge of 0, so that state is left out.", "The defect's own relaxation in HSE06 gained 0.00 eV at +1.", "At a charge of −1 the extra electrons spread widely from each of the search's usual starting structures that settled in PBEsol, whose conduction band lies too low. So three distorted starting structures were relaxed again at a k-point where that band lies 1.00 eV higher. None gave a settled structure with those electrons localised in the gap. A DX centre isn't ruled out.", "The levels on the other sites are only for information, and are from r²SCAN's energies in the first supercell, counted from HSE06's valence-band top. On O3 it costs 0.15 eV more in mid-gap, and has (+1/0) shallow, about 0.026 eV from the conduction-band bottom by a hydrogen-like model. On O1 it costs 0.46 eV more in mid-gap, and has (+1/0) shallow, about 0.026 eV from the conduction-band bottom by a hydrogen-like model.", "These further numbers aren't settled. A state at a charge of 0 isn't counted, since some of the charge is in a band. If it is counted, then by HSE06's own states, at +1 and 0, (+1/0) lies 0.22 eV inside the conduction band. The energy of so spread an electron depends on the cell. At its one k-point, the perfect crystal's lowest empty level lies 0.34 eV above the conduction-band bottom, and the electron gains up to 0.11 eV by exchange with itself.", "A shallow level's depth isn't the hybrid's own, since the model takes its mass and permittivity from the study in r²SCAN. HSE06 often makes so wide a gap too narrow, by a few tenths of an eV or, in the widest, by over 2 eV, so levels may lie further from one edge or both than is given, and one just inside the true gap may be missed.", "The remaining notes are on the crystal's structure and ground state.", "Learned potentials relaxed some other structures of this formula and put them higher, and DFT didn't calculate them, so one may still be lower."]}, "run_times": {"this_property": ["Our DFT code, r²SCAN single point (28 atoms, 24 k-points): 40 s on 4 vCPUs (Intel Xeon Platinum 8259CL).", "Our DFT code, HSE06 single point with band energies (28 atoms, 12 k-points, bands at 3 k-points): 2.3 min on 16 vCPUs (AMD EPYC).", "Our DFT code, r²SCAN single point with band energies (28 atoms, 48 k-points, bands at 4 k-points): 24 s on 4 vCPUs (AMD EPYC 9R45).", "Our DFT code, r²SCAN DFPT Γ-point phonons, permittivity and Born charges with their ground state (28 atoms, 24 k-points, further k-points of its own for the field's response): 7 s on one H100 GPU.", "pydefect, finite-size charge corrections, 35 runs: 2 to 3 s each on 4 vCPUs, summing to 73 s.", "Its runs, timed or not, include those on the perfect crystal, and the semilocal search for the defect's structures."]}}